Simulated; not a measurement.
{"formula": "ZnAlCrO4", "space_group": "Imma", "property": "refractive index and optical absorption", "method": {"name": "r²SCAN+U by independent particles, moved to HSE06's gap, without excitons, local fields, phonons or spin–orbit coupling", "program": "dft", "known_error": "We have no test on magnets, and in our tests on 54 other crystals with direct gaps over 1.2 eV, it missed the refractive index measured below the gap by 3% on average."}, "notes": ["In a magnet one shift for all transitions is crude, and those within an ion's own shell, which colour many such crystals, are missing.", "The onsets share the error of HSE06's gap. In our tests on 44 magnetic insulators of 3d metals, HSE06 missed the measured gap, mostly an edge of absorption, by 0.7 eV on average, and was usually too wide.", "The remaining notes are on the crystal's structure and ground state.", "In our tests on oxides, the gap in r²SCAN with a U missed measured ones by 0.5 eV on average, and was about as often too wide as too narrow.", "r²SCAN+U can choose the wrong magnetic order, or give one to a crystal that really has none."], "values": {"refractive_index_at_long_wavelengths": 1.91, "electronic_permittivity": 3.63, "refractive_index_at_589_nm": 1.94, "refractive_index_at_589_nm_by_polarisation": {"along a": 1.91, "along b": 1.96, "along c": 1.94}, "birefringence_at_long_wavelengths": 0.049, "birefringence_at_589_nm": 0.053, "abbe_number": 44, "onset_of_direct_absorption_at_1_per_μm_eV": 5.48, "onset_above_band_gap_eV": 0.42, "onset_of_direct_absorption_at_10_per_μm_eV": 5.7, "direct_absorption_at_589_nm_per_μm": 0, "efficiency_of_an_ideal_solar_cell_0.5_μm_thick_by_direct_absorption_percent": 0.0}, "structure": {"cell": {"a": 5.763, "b": 5.816, "c": 8.246}, "sites": [["Zn", "4e", 0, 0.25, 0.6264], ["Al", "4c", 0.25, 0.25, 0.25], ["Cr", "4a", 0, 0, 0], ["O", "8h", 0, 0.0308, 0.241], ["O", "8i", 0.2325, 0.25, 0.0198]], "relaxed_in": "r²SCAN+U (U = 1 eV on Cr)", "starting_structure": "a calculated one, made by putting other elements into a structure from the Materials Project or the Crystallography Open Database and relaxing it with the learned potential PET-OMat"}, "ground_state": {"method": "r²SCAN+U", "program": "dft", "energy_above_hull_meV_per_atom": 2, "magnetic_order": "antiferromagnetic"}, "notes_on_the_results": {"notes": ["Every transition is moved up by 1.53 eV, which makes the least direct gap 5.13 eV, as in HSE06. The band gap in HSE06 is 5.05 eV, and without phonons nothing is absorbed between the two.", "The transition across r²SCAN+U's least direct gap is weak: its Kane energy 2|p|²/m is 0.02 eV, as a mean over polarisations (0.00 along a, 0.00 along b and 0.05 along c). Several states lie at each end, and the Kane energy is summed over those at one end. The first transition at that point whose mean Kane energy is 1 eV or more lies 1.97 eV higher.", "Direct absorption that is under 1 per μm, but can still matter in a thick piece, begins at the least direct gap of 5.13 eV.", "Some polarisation reaches 1 per μm at 5.45 eV, and at 5.55 eV all of them do, a spread of 0.10 eV. By axis, it is first reached at 5.45 eV along a, 5.53 eV along b and 5.55 eV along c.", "Up to 12 eV, the mean ε₂, smoothed, has peaks of 0.67 at 5.8 eV, 5.1 at 7.5 eV, 4.3 at 8.4 eV and 4.4 at 9.2 eV."]}, "run_times": {"this_property": ["HSE06 single point with band energies (28 atoms, 24 k-points, bands at 5 k-points, spin-polarised): 44 s on 16 vCPUs (AMD EPYC).", "r²SCAN+U single point with independent-particle optics, 2 runs (28 atoms, 150 k-points, spin-polarised): 55 s (1 k-point for the optics, 63 empty bands) and 14 min (88 empty bands) on 16 vCPUs (AMD EPYC).", "Together these used 4.1 vCPU-hours."]}}